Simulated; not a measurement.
{"formula": "EuCd2As2", "space_group": "P-3m1", "property": "plasma frequency and Fermi velocity", "method": {"name": "r²SCAN+rVV10", "program": "The DFT code and BoltzTraP2 26.3.1", "known_error": "In our tests on 28 metals, its plasma frequencies missed the measured ones by 13% in the median and were mostly too high, most of all in the magnets Fe and FeSn, at 1.7 and 2.6 times the measured."}, "notes": ["BoltzTraP2 interpolated the bands from 3934 irreducible k-points. The sums over the Fermi surface are at 300 K, without spin–orbit coupling. The plasma frequency is Drude's, unscreened. All electrons are taken to have one mean free path λ, which isn't calculated. Correlations that make electrons heavier are left out.", "These are the figures of the magnetic order that is given, and can change much with that order.", "The remaining notes are on the crystal's structure and ground state.", "r²SCAN can make the volume of a compound of divalent Eu 5% too small."], "caution": "Some of these results are doubtful; see the notes after them.", "values": {"plasma_frequency_eV": 0.63, "rms_fermi_velocity_1e5_m_per_s": 3.24, "resistivity_times_mean_free_path_1e-16_ohm_m2": 475, "lowest_plasma_frequency_eV": 0.27, "highest_plasma_frequency_eV": 0.75, "resistivity_times_mean_free_path_along_best_axis_1e-16_ohm_m2": 361, "resistivity_times_mean_free_path_along_worst_axis_1e-16_ohm_m2": null, "spin_polarisation_of_current_percent": -6}, "structure": {"cell": {"a": 4.44, "c": 7.215}, "sites": [["Eu", "1a", 0, 0, 0], ["Cd", "2d", "1/3", "2/3", 0.3651], ["As", "2d", "1/3", "2/3", 0.757]], "relaxed_in": "r²SCAN+rVV10", "starting_structure": "a calculated one from the Materials Project"}, "ground_state": {"method": "r²SCAN+rVV10", "program": "dft", "energy_above_hull_meV_per_atom": 0, "magnetic_order": "ferromagnetic", "kind_of_order_is_decided_in_this_method": false}, "notes_on_the_results": {"notes": ["A gap has been measured in this crystal, though the bands that are used here have none. So it may really be no metal, and the results hold only for the calculated state.", "The plasma frequency is 0.75 eV in the ab plane and 0.27 along c, with a root mean square of 0.63.", "The resistivity times λ is 361 × 10⁻¹⁶ Ω m² in the ab plane and 1300 along c, with a harmonic mean of 475. A product of over 999 isn't given as a value, since it is only rough, and the k-mesh's noise can make it far too low.", "The mean plasma frequency is 0.43 eV for the majority spin and 0.46 eV for the minority spin, which add in squares. In these sums the two spins have 0.03 and 0.01 states per eV and atom, with root-mean-square velocities of 2.50 and 5.13 × 10⁵ m/s. With one relaxation time, the current's spin polarisation is 6%, in favour of the minority spin.", "r²SCAN+rVV10 puts europium's filled 4f states too high, so the real crystal may be a semiconductor, with no Fermi surface.", "In this method it has few carriers, whose number rests on a slight overlap of the bands, so these figures are only rough.", "The remaining notes are on the crystal's structure and ground state.", "The magnetic order is undecided, since the lowest states are too close to rank with confidence.", "r²SCAN puts europium's filled 4f states too high, which often closes a gap, and then makes its magnetic order unreliable. In that functional the crystal's electrons nearly fill whole bands, so the real one may well be a semiconductor.", "r²SCAN+rVV10 can choose the wrong magnetic order in a metal."]}, "run_times": {"this_property": ["r²SCAN+rVV10 single point with band energies, 13 runs (5 atoms, 900 k-points, spin-polarised): from 12 s (bands at 82 k-points) to 49 s (bands at 984 k-points) on 16 vCPUs (AMD EPYC), summing to 5.4 min.", "BoltzTraP2, band interpolation and Boltzmann transport, 4 runs (5 atoms, 11 bands): from 8 s (82 irreducible k-points) to 18 s (1,410 irreducible k-points) on 4 vCPUs (AMD EPYC), summing to 48 s.", "BoltzTraP2, band interpolation and Boltzmann transport (5 atoms, 11 bands, 3,934 irreducible k-points): 88 s on 32 vCPUs (Intel Xeon).", "Together these used 2.3 vCPU-hours."]}}